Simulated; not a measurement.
{"formula": "LiDyP4O12", "space_group": "C2/c", "property": "effective masses", "method": {"name": "r²SCAN without spin–orbit coupling or phonons, as the bare bands' conductivity masses, averaged over each edge's carriers at 300 K", "program": "Our DFT code and BoltzTraP2 26.3.1"}, "notes": ["A carrier's mass is the harmonic mean over directions.", "The distance to the next band is the least at one k-point, among the states within 0.1 eV of the edge.", "A density-of-states mass gives the effective density of states at 300 K, and can lie under the conductivity mass where a band isn't parabolic.", "Real 4f levels, which are left out, can lie within the gap, and then take the place of a band edge.", "Coordinates of k are in the reciprocal axes of the conventional cell.", "The remaining notes are on the crystal's structure and ground state.", "Dy is calculated as trivalent, with its 4f electrons held in the core, so their moment and levels are left out. Its PAW file is pslibrary's, regenerated with an added f projector that was set by agreement with VASP.", "The gap in r²SCAN is usually too narrow, but the 4f levels that are left out, above all Pr's and Tb's, can really lie inside a wide gap, and make the real one narrower still."], "caution": "Some of these results are doubtful; see the notes after them.", "structure": {"cell": {"a": 16.247, "b": 7.015, "c": 9.567, "beta": 126.1}, "sites": [["Li", "4e", 0, 0.207, 0.25], ["Dy", "4e", 0, 0.7037, 0.25], ["P", "8f", 0.1372, 0.052, 0.1595], ["P", "8f", 0.1459, 0.3504, 0.597], ["O", "8f", 0.0647, 0.0028, 0.2025], ["O", "8f", 0.0698, 0.4167, 0.416], ["O", "8f", 0.1128, 0.2165, 0.0428], ["O", "8f", 0.128, 0.3842, 0.7303], ["O", "8f", 0.1563, 0.1257, 0.579], ["O", "8f", 0.2451, 0.0778, 0.3423]], "relaxed_in": "r²SCAN", "starting_structure": "a measured one from the Crystallography Open Database"}, "values": {"electron_mass_mₑ": 0.54, "electron_masses_by_direction_mₑ": {"at 12° from the normal to the bc plane": 0.51, "along b": 0.53, "at 12° from c": 0.57}, "electron_density_of_states_mass_mₑ": 0.53, "effective_density_of_conduction_states_at_300_K_per_cm3": 9.7e+18, "conduction_bottom_at": "Γ", "distance_to_the_next_conduction_band_eV": 0.62, "hole_mass_mₑ": 20, "hole_masses_by_direction_mₑ": {"along c": 14, "normal to the bc plane": 22, "along b": 29}, "hole_density_of_states_mass_mₑ": 15, "effective_density_of_valence_states_at_300_K_per_cm3": 1.4e+21, "valence_top_at": "near k = (0, 0.32, 0)", "distance_to_the_next_valence_band_eV": 0.0}, "ground_state": {"method": "r²SCAN", "program": "our DFT code", "energy_above_hull_meV_per_atom": 0, "magnetic_order_without_4f_moments": "none"}, "notes_on_the_results": {"on_the_method": {"known_error": "We have no test on bands as narrow as its holes', whose masses depend strongly on the functional, and whose real carriers often hop as small polarons."}}, "run_times": {"this_property": ["Our DFT code, r²SCAN single point with band energies, 5 runs (36 atoms, 24 k-points): from 13 s (bands at 44 k-points) to 51 s (bands at 320 k-points) on 16 vCPUs (AMD EPYC), summing to 2.7 min.", "Our DFT code, r²SCAN single point with band energies (36 atoms, 24 k-points, bands at 1 k-point): 17 s on 4 vCPUs (AMD EPYC).", "BoltzTraP2, band interpolation and Boltzmann transport (36 atoms, 11 bands, 311 irreducible k-points): 6 s on 4 vCPUs (AMD EPYC).", "Together these used 45 vCPU-minutes."]}}